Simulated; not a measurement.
{"material": "a (110) superlattice of rock-salt MgO and BeO, with 3 and 1 planes of cations in turn, stress-free", "wanted": "its energy against competing phases", "series": ["a (hkl) superlattice of rock-salt MgO and BeO, with 3 and 1 planes of cations in turn, stress-free: the layers' plane changes", "a (110) superlattice of rock-salt MgO and BeO, stress-free: the number of planes of each changes", "a (110) superlattice of rock-salt MgO and another oxide, with 3 and 1 planes of cations in turn, stress-free: that oxide changes"], "method": "Plane-wave PAW DFT in VASP 6.6.1 (a patched build, r10), at 0 K and without spin, in a neutral periodic cell, Mg₆Be₂O₈. It has a cutoff of 600 eV, mostly the GW potentials, a correction for Pulay stress, and 24 k-points, moved a quarter of a step off Γ. The learned potential PET-MAD searched for distortions from 34 shaken starts, and PBEsol relaxed its lowest minimum. Each functional relaxed the atoms and the lattice itself, and went on downhill wherever a vibration at Γ was unstable, alone or with a strain, whose stiffness was taken from the learned potential. So only distortions with this cell's period were tried. PBEsol then relaxed the cell again from the lowest minimum of at least eight more searches, each four times as long as the first and from another seed. None ended in another form of this phase that was clearly lower. Lower forms may remain. Each other phase has its own search and relaxations, in a cell and on a k-mesh of its own. The wurtzite cell had no test of its vibrations in DFT. HSE06's energies are for the r²SCAN+rVV10 structures, as PBEsol's on a fine k-mesh plus the hybrid's change from it on a coarse one.", "definitions": "A formula unit is that of the undoped host, MgO, with its share of any added or missing atoms. Energies have no zero-point or thermal part, and no surfaces. A cell's framework is the bonds of the cations on Mg's sites, up to 1.3 times each one's mean length. The cell counts as its phase while it keeps most of the ideal framework's bonds, gains few others, and keeps roughly its shape, so it may be tilted, distorted, or rebuilt around a dopant. Coordinations are Hoppe's effective ones. Wurtzite includes its flattened form, in which each atom has five bonds. Other compounds of these elements, which weren't tried, may lie lower.", "known_errors": ["Against measurements, where the first method is judged by marks that were set beforehand.", "Whether (Be,Mg)O films grow as rock salt or as wurtzite, in r²SCAN+rVV10, PBEsol, the LDA and HSE06: it's right in 2, 2, 2 and 2 of 2 (mark 100%). That passes.", "No superlattice has a check against measurements.", "No energy of splitting has a check against measurements.", "In four cases, finer k-meshes moved these energies by up to 1.5 meV per formula unit (6% of that difference), and HSE06's by up to 4 meV (1% of that one).", "The learned potential slightly favours polar forms. Of the first 135 cells that were searched again from another seed, two ended lower, by 1 and 4 meV per formula unit. "], "a_formula_unit_could_split_into": {"rock-salt MgO": 0.75, "wurtzite BeO": 0.25}, "its energy over the compounds into which it could split, in meV per formula unit": {"r²SCAN+rVV10": 255.0, "PBEsol": 250.0, "LDA": 263.8, "HSE06": 250.1, "methods_agree_on_the_sign": "yes"}, "each_phase_in_r²SCAN+rVV10": {"rock-salt": {"space_group": "Pm", "a_b_c_A": [4.117, 4.117, 4.243], "volume_per_formula_unit_A3": 17.96, "mean_bond_A_and_coordination": {"Mg": [2.084, 5.9], "Be": [1.583, 3.0]}, "framework's_bonds": {"ideal": 48, "lost": 6, "new": 0}, "largest_shift_from_an_ideal_site_A": 0.91, "HSE06_gap_eV": 6.63}, "rock-salt MgO": {"space_group": "Fm-3m", "a_b_c_A": [4.187, 4.187, 4.187], "volume_per_formula_unit_A3": 18.35, "mean_bond_A_and_coordination": {"Mg": [2.093, 6.0]}, "framework's_bonds": {"ideal": 48, "lost": 0, "new": 0}, "largest_shift_from_an_ideal_site_A": 0.0, "HSE06_gap_eV": 6.66}, "wurtzite BeO": {"space_group": "P6_3mc", "a_b_c_A": [2.691, 2.691, 4.37], "volume_per_formula_unit_A3": 13.7, "mean_bond_A_and_coordination": {"Be": [1.645, 4.0]}, "framework's_bonds": {"ideal": 16, "lost": 0, "new": 0}, "largest_shift_from_an_ideal_site_A": 0.03, "HSE06_gap_eV": 9.6}}, "run_times": ["a search with the learned potential PET-MAD, 3 runs (8 to 16 atoms): 26 to 45 s each on 16 vCPUs (AMD EPYC).", "PBEsol relaxation in VASP, 8 runs (8 to 16 atoms): 9 to 79 s each on 16 vCPUs (AMD EPYC, Intel Xeon).", "PBEsol forces on displaced atoms in VASP, 3 runs (16 atoms): 86 to 378 s each on 16 vCPUs (AMD EPYC, Intel Xeon).", "r²SCAN+rVV10 relaxation in VASP, 3 runs (8 to 16 atoms): 57 to 439 s each on 16 vCPUs (AMD EPYC, Intel Xeon).", "PBEsol permittivity and Born charges by perturbation theory in VASP, 3 runs (16 atoms): 111 to 184 s each on 16 vCPUs (AMD EPYC, Intel Xeon).", "r²SCAN+rVV10 forces on displaced atoms in VASP, 5 runs (16 atoms): 205 to 397 s each on 16 vCPUs (AMD EPYC, Intel Xeon).", "r²SCAN+rVV10 relaxation under constant forces in VASP (16 atoms): 196 s on 16 vCPUs (Intel Xeon).", "PBEsol relaxation under constant forces in VASP (16 atoms): 39 s on 16 vCPUs (Intel Xeon).", "LDA relaxation in VASP, 3 runs (8 to 16 atoms): 5 to 54 s each on 16 vCPUs (AMD EPYC, Intel Xeon).", "LDA forces on displaced atoms in VASP, 3 runs (16 atoms): 38 to 161 s each on 16 vCPUs (AMD EPYC, Intel Xeon).", "LDA permittivity and Born charges by perturbation theory in VASP (16 atoms): 116 s on 16 vCPUs (AMD EPYC).", "LDA relaxation under constant forces in VASP (16 atoms): 50 s on 16 vCPUs (AMD EPYC).", "a search with the learned potential PET-MAD, 8 runs (16 atoms): 47 to 84 s each on 32 vCPUs (AMD EPYC, Intel Xeon).", "r²SCAN+rVV10 levels on a fine mesh in VASP (16 atoms): 126 s on 16 vCPUs (AMD EPYC).", "PBEsol levels on a fine mesh in VASP, 4 runs (8 to 16 atoms): 25 to 93 s each on 16 vCPUs (AMD EPYC, Intel Xeon).", "LDA levels on a fine mesh in VASP (16 atoms): 58 s on 16 vCPUs (AMD EPYC).", "HSE06 single point in VASP, 3 runs (8 to 16 atoms): 30 to 140 s each on 32 vCPUs (AMD EPYC).", "dielectric-dependent hybrid single point in VASP (16 atoms): 67 s on 32 vCPUs (AMD EPYC).", "r²SCAN+rVV10 permittivity and Born charges in finite fields in VASP (16 atoms): 286 s on 32 vCPUs (AMD EPYC)."]}